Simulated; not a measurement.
{"material": "P4₂/mnm CoGa₃(100) on P6₃/mmc La(0001)", "family": "joints between two conductors", "design": {"substrate": "La", "film": "CoGa3", "fit": 1}, "method": "One abrupt interface between two stoichiometric slabs in vacuum, at 0 K, with the film strained to the substrate. Indices are on the axes of each space group's standard setting. Each crystal was relaxed beforehand in r²SCAN+rVV10 in VASP. The learned potential PET-MAD ranked its faces and endings, and with D3 chose the arrangement, and but for magnetic metals and some other magnets set the film's thinning and inner displacements and each slab's far face, which DFT holds as they are. r²SCAN+rVV10 in our DFT code (PAW, 480 eV, dipole correction) relaxed up to 6 Å on each side of the interface, and the same atoms of each slab alone, for up to three pairs of endings. The values are those of the pair with the highest work of separation less the cost of its two cuts, which is the potential's less what the bare slabs gain in DFT.", "check_against_measurements": {"summary": "The works were compared with published values for 30 pairs. The 6 pairs of solid elements, whose values rest on estimated surface energies, were 0.27 J/m² off (root mean square), but the 24 of a metal on a carbide, nitride or boride, mostly measured as liquid drops and then raised by 28% (the median by which the solid metals' calculated surface energies exceed their liquids' measured surface tensions), were 1.3 J/m² too high on average, and their differences hardly beat predicting none (1.15 against 1.26 J/m²). The work functions of 41 faces, nearly all of elements, were 0.31 eV off, and 0.11 eV too low on average. Works between other compounds, and the distance, are unchecked. About a fifth of the library was added after this comparison: most of its magnets, ordered alloys and semimetals, every crystal of over 24 atoms, and those with Pr, Nd or a noble gas.", "properties": {"work of separation": {"bar": "missed, with an error in a change of 1.18 J/m², against a bar of 0.45 and 1.44 for predicting no change", "least_change_taken_as_resolved": "1.45 J/m²"}, "contact potential": {"bar": "missed, with an error in a change of 0.41 eV, against a bar of 0.30 and 0.82 for predicting no change", "least_change_taken_as_resolved": "0.45 eV"}}}, "warnings": ["Nothing tests how far the two crystals would react in time, or whether this interface could be grown. Other faces, endings or oxygen contents can give very different values."], "caution": "Some of these results are doubtful; see the notes after them.", "substrate": {"formula": "La", "space_group": "P6_3/mmc", "lattice_lengths_A": [3.75, 3.75, 11.956], "face": "(0001)", "cells_in_the_ending": 1, "outer_planes_before_relaxing": "La, La at 3.0 Å", "bare_work_function_eV": 3.36}, "film": {"formula": "CoGa3", "space_group": "P4_2/mnm", "lattice_lengths_A": [6.161, 6.161, 6.355], "face": "(100)", "cells_in_the_ending": 1, "outer_planes_before_relaxing": "Ga, CoGa₂ at 0.9 Å, CoGa₂ at 2.1 Å (the cut goes through a plane of Ga₂, and leaves it partly filled, with Ga)", "on_the_relaxed_bare_face": "each element's outermost atom lies at a depth of 0.0 Å for Ga and 1.2 Å for Co", "note": "The lattice lengths are the unstrained crystal's, and the bare levels the strained film's.", "bare_work_function_eV": 4.43}, "fit": "3 cells of CoGa₃(100) on 10 of La(0001), with [001] along [1-100], in 121.8 Å² and 136 atoms; the film is strained by +2.2% and +1.5% in the plane and −1.2% along its normal", "values": {"work_of_separation_J_per_m2": 2.9, "shortest_distance_across_A": 2.6, "contact_potential_eV": 1.08}, "standard_errors": {}, "definitions": {"work_of_separation_J_per_m2": "The energy to part the interface into two relaxed slabs, with the film still strained.", "shortest_distance_across_A": "The shortest distance between an atom of the substrate and one of the film.", "contact_potential_eV": "The film's work function less the substrate's, on the bare faces that join."}, "search": ["the learned potential PET-MAD, with D3's dispersion, relaxed 30 placings of 3 pairs of endings, and has a work of separation of 3.01 J/m² for this one", "La ends, before relaxing and in one cell of its face, in La, La at 3.0 Å", "CoGa₃ ends, before relaxing and in one cell of its face, in Ga, CoGa₂ at 0.9 Å, CoGa₂ at 2.1 Å (the cut goes through a plane of Ga₂, and leaves it partly filled, with Ga)"], "other_endings": ["in the same DFT with CoGa₃ ending in Ga₂, CoGa₂ at 0.9 Å, CoGa₂ at 2.1 Å, which ranks 0.21 J/m² behind: contact potential +1.24 eV and work of separation 2.62 J/m², with a bare work function of 4.60 eV for CoGa₃ and Co–La nearest across (its joined cell's furthest atom, of La, moved 1.90 Å; less sure, for a rearranged joined cell and a slab that may have changed form)", "in the same DFT with CoGa₃ ending in CoGa₂, CoGa₂ at 1.2 Å, Ga₂ at 2.1 Å, which ranks 0.26 J/m² behind: contact potential +0.85 eV and work of separation 2.59 J/m², with a bare work function of 4.21 eV for CoGa₃ and Co–La nearest across (its joined cell's furthest atom, of La, moved 0.93 Å)"], "bonding": "shortest distance across 2.60 Å (Co–La, the film's atom first); contacts within 1.17 times their covalent radii and 0.7 Å of both atoms' shortest: Co–La 4.9 per nm² at 2.60–3.14 Å, Ga–La 34.5 per nm² at 2.89–3.59 Å", "structure": {"cell_A": [[0.0, 6.496, 0.0], [-18.751, 0.0, 0.0], [0.0, 0.0, 35.84]], "symbols": "La La La La La La La La La La La La La La La La La La La La La La La La La La La La La La La La La La La La La La La La Ga Ga Ga Co Co Ga Ga Ga Ga Ga Ga Co Co Ga Ga Ga Ga Ga Ga Co Co Ga Ga Ga Ga Ga Ga Co Co Ga Ga Ga Ga Ga Ga Co Co Ga Ga Ga Ga Ga Ga Co Co Ga Ga Ga Ga Ga Ga Co Co Ga Ga Ga Ga Ga Ga Co Co Ga Ga Ga Ga Ga Ga Co Co Ga Ga Ga Ga Ga Ga Co Co Ga Ga Ga Ga Ga Ga Co Co Ga Ga Ga Ga Ga Ga Co Co Ga Ga Ga", "substrate_atoms": 40, "positions_from_the_learned_potential_A": [[-15.0, 2.16, 6.85], [-14.99, 6.48, 9.62], [-13.1, 0.77, 12.42], [-14.55, 6.43, 15.11], [-16.87, 5.41, 6.85], [-16.86, 3.24, 9.62], [-15.41, 4.21, 12.46], [-16.68, 3.34, 16.39], [-11.25, 2.16, 6.85], [-11.24, 6.48, 9.62], [-9.64, 1.4, 13.0], [-11.38, 0.1, 16.8], [-13.12, 5.41, 6.85], [-13.11, 3.24, 9.62], [-10.98, 4.57, 13.32], [-13.39, 3.11, 14.44], [-7.5, 2.16, 6.85], [-7.49, 6.48, 9.62], [-5.72, 0.64, 12.51], [-7.82, 6.43, 15.39], [-9.37, 5.41, 6.85], [-9.36, 3.24, 9.62], [-7.83, 4.33, 12.39], [-8.42, 3.28, 16.66], [-3.75, 2.16, 6.85], [-3.74, 6.48, 9.62], [-2.23, 1.29, 12.64], [-4.1, 0.06, 16.14], [-5.62, 5.41, 6.85], [-5.61, 3.24, 9.62], [-3.4, 4.49, 12.66], [-5.73, 3.14, 14.09], [-18.75, 2.16, 6.85], [-18.74, 6.48, 9.62], [-16.91, 1.2, 12.84], [-0.51, 0.09, 15.09], [-1.87, 5.41, 6.85], [-1.86, 3.24, 9.62], [-0.11, 3.94, 12.86], [-2.01, 3.3, 16.37], [-4.64, 0.06, 28.99], [-2.4, 1.58, 28.14], [-2.39, 5.04, 28.14], [-6.79, 0.07, 28.03], [-3.53, 3.31, 26.93], [-5.47, 4.77, 27.18], [-5.47, 1.86, 27.19], [-1.39, 3.31, 26.05], [-1.37, 0.07, 25.97], [-3.6, 1.74, 25.12], [-3.6, 4.89, 25.12], [-5.52, 3.31, 25.11], [-2.41, 0.07, 23.92], [-6.69, 5.0, 23.93], [-6.69, 1.63, 23.93], [-4.55, 0.07, 23.0], [-4.55, 3.31, 23.01], [-2.39, 1.63, 22.05], [-2.39, 5.0, 22.05], [-6.69, 0.07, 22.1], [-3.57, 3.31, 20.9], [-5.49, 4.91, 20.91], [-5.5, 1.73, 20.92], [-1.47, 3.33, 19.83], [-1.4, 0.06, 19.96], [-3.61, 1.78, 18.88], [-3.6, 4.84, 18.87], [-5.58, 3.31, 19.18], [-2.26, 0.07, 17.83], [-6.45, 5.26, 18.04], [-6.42, 1.36, 17.99], [-5.02, 3.38, 16.88], [-10.9, 0.06, 28.99], [-8.65, 1.58, 28.14], [-8.64, 5.04, 28.14], [-13.04, 0.07, 28.03], [-9.78, 3.31, 26.93], [-11.72, 4.77, 27.18], [-11.72, 1.86, 27.19], [-7.64, 3.31, 26.05], [-7.62, 0.07, 25.97], [-9.85, 1.74, 25.12], [-9.85, 4.89, 25.12], [-11.77, 3.31, 25.11], [-8.66, 0.07, 23.92], [-12.94, 5.0, 23.93], [-12.94, 1.63, 23.93], [-10.8, 0.07, 23.0], [-10.8, 3.31, 23.01], [-8.65, 1.65, 22.09], [-8.65, 4.99, 22.09], [-12.93, 0.07, 22.04], [-9.84, 3.32, 20.91], [-11.75, 4.87, 20.84], [-11.77, 1.77, 20.85], [-7.73, 3.32, 19.95], [-7.76, 0.08, 20.06], [-9.88, 1.75, 18.99], [-9.89, 4.87, 18.94], [-11.81, 3.31, 19.01], [-8.56, 0.07, 17.91], [-13.66, 4.55, 17.51], [-13.66, 2.05, 17.52], [-11.42, 3.41, 16.65], [-17.15, 0.06, 28.99], [-14.9, 1.58, 28.14], [-14.89, 5.04, 28.14], [-0.54, 0.07, 28.03], [-16.03, 3.31, 26.93], [-17.97, 4.77, 27.18], [-17.97, 1.86, 27.19], [-13.9, 3.31, 26.05], [-13.87, 0.07, 25.97], [-16.1, 1.74, 25.12], [-16.1, 4.89, 25.12], [-18.02, 3.31, 25.11], [-14.91, 0.07, 23.92], [-0.44, 5.0, 23.93], [-0.44, 1.63, 23.93], [-17.06, 0.07, 23.0], [-17.05, 3.31, 23.01], [-14.87, 1.6, 22.03], [-14.88, 5.03, 22.03], [-0.46, 0.07, 22.09], [-16.07, 3.31, 20.93], [-18.07, 4.85, 20.93], [-18.07, 1.78, 20.93], [-13.94, 3.32, 19.96], [-13.72, 0.06, 19.85], [-16.13, 1.7, 19.07], [-16.15, 4.93, 19.08], [-18.02, 3.32, 19.11], [-14.88, 0.05, 17.91], [-0.17, 5.2, 17.85], [-0.18, 1.44, 17.89], [-16.95, 0.11, 16.84]], "relaxed_positions_A": [[-15.0, 2.16, 6.85], [-14.99, 6.48, 9.62], [-13.08, 0.86, 12.5], [-14.55, 6.43, 15.3], [-16.87, 5.41, 6.85], [-16.86, 3.24, 9.62], [-15.13, 4.3, 12.51], [-16.72, 3.37, 16.45], [-11.25, 2.16, 6.85], [-11.24, 6.48, 9.62], [-9.47, 1.28, 12.71], [-11.29, 0.18, 16.87], [-13.12, 5.41, 6.85], [-13.11, 3.24, 9.62], [-10.91, 4.52, 13.34], [-13.31, 3.07, 14.61], [-7.5, 2.16, 6.85], [-7.49, 6.48, 9.62], [-5.62, 0.74, 12.58], [-7.74, 6.54, 15.53], [-9.37, 5.41, 6.85], [-9.36, 3.24, 9.62], [-7.76, 4.49, 12.46], [-8.46, 3.34, 16.84], [-3.75, 2.16, 6.85], [-3.74, 6.48, 9.62], [-2.03, 1.19, 12.54], [-4.19, 0.1, 16.29], [-5.62, 5.41, 6.85], [-5.61, 3.24, 9.62], [-3.42, 4.43, 12.56], [-5.71, 3.25, 14.21], [-18.75, 2.16, 6.85], [-18.74, 6.48, 9.62], [-16.87, 1.13, 12.79], [-0.59, 0.02, 15.34], [-1.87, 5.41, 6.85], [-1.86, 3.24, 9.62], [0.03, 4.11, 12.72], [-2.02, 3.33, 16.47], [-4.62, 0.09, 29.23], [-2.38, 1.61, 28.38], [-2.37, 5.06, 28.38], [-6.77, 0.09, 28.27], [-3.51, 3.34, 27.16], [-5.45, 4.8, 27.42], [-5.45, 1.89, 27.43], [-1.37, 3.34, 26.29], [-1.35, 0.09, 26.21], [-3.58, 1.76, 25.36], [-3.58, 4.92, 25.36], [-5.5, 3.34, 25.35], [-2.39, 0.09, 24.15], [-6.67, 5.02, 24.16], [-6.67, 1.66, 24.16], [-4.53, 0.1, 23.24], [-4.53, 3.34, 23.24], [-2.37, 1.66, 22.26], [-2.37, 5.01, 22.27], [-6.68, 0.09, 22.32], [-3.58, 3.34, 21.1], [-5.5, 4.92, 21.13], [-5.5, 1.77, 21.13], [-1.48, 3.34, 20.02], [-1.4, 0.07, 20.17], [-3.61, 1.79, 19.05], [-3.62, 4.89, 19.05], [-5.58, 3.34, 19.36], [-2.24, 0.08, 18.01], [-6.48, 5.28, 18.25], [-6.48, 1.4, 18.24], [-5.09, 3.34, 17.03], [-10.87, 0.09, 29.23], [-8.63, 1.61, 28.38], [-8.62, 5.06, 28.38], [-13.02, 0.09, 28.27], [-9.76, 3.34, 27.16], [-11.7, 4.8, 27.42], [-11.7, 1.89, 27.43], [-7.62, 3.34, 26.29], [-7.6, 0.09, 26.21], [-9.83, 1.76, 25.36], [-9.83, 4.92, 25.36], [-11.75, 3.34, 25.35], [-8.64, 0.09, 24.15], [-12.92, 5.02, 24.16], [-12.92, 1.66, 24.16], [-10.78, 0.1, 23.24], [-10.78, 3.34, 23.24], [-8.62, 1.7, 22.32], [-8.62, 4.99, 22.33], [-12.93, 0.09, 22.26], [-9.84, 3.35, 21.12], [-11.78, 4.88, 21.09], [-11.78, 1.82, 21.1], [-7.73, 3.35, 20.15], [-7.81, 0.09, 20.29], [-9.92, 1.75, 19.22], [-9.94, 4.95, 19.18], [-11.83, 3.33, 19.22], [-8.58, 0.11, 18.1], [-13.64, 4.61, 17.74], [-13.66, 2.07, 17.69], [-11.46, 3.51, 16.87], [-17.12, 0.09, 29.23], [-14.88, 1.61, 28.38], [-14.87, 5.06, 28.38], [-0.52, 0.09, 28.27], [-16.01, 3.34, 27.16], [-17.95, 4.8, 27.42], [-17.95, 1.89, 27.43], [-13.87, 3.34, 26.29], [-13.85, 0.09, 26.21], [-16.08, 1.76, 25.36], [-16.08, 4.92, 25.36], [-18.0, 3.34, 25.35], [-14.89, 0.09, 24.15], [-0.42, 5.02, 24.16], [-0.42, 1.66, 24.16], [-17.03, 0.1, 23.24], [-17.03, 3.34, 23.24], [-14.87, 1.63, 22.26], [-14.87, 5.05, 22.26], [-0.43, 0.09, 22.3], [-16.09, 3.34, 21.16], [-18.08, 4.84, 21.16], [-18.08, 1.82, 21.15], [-13.96, 3.34, 20.18], [-13.74, 0.1, 20.05], [-16.12, 1.78, 19.24], [-16.13, 4.91, 19.24], [-18.01, 3.34, 19.3], [-14.9, 0.08, 18.11], [-0.17, 5.19, 18.08], [-0.2, 1.48, 18.09], [-16.96, 0.16, 17.04]], "largest_force_eV_per_A": 0.061}, "notes_on_the_results": {"warnings": ["The joined cell has rearranged, moving an atom of La in La by 1.5 Å and an atom of Ga in CoGa₃ by 3.2 Å, and another search could end elsewhere.", "In the joined cell, through much of the slab of La, some distances between neighbours have changed by about 0.7 Å beyond any strain, so it may no longer have the structure that is named.", "Alone, the slab of CoGa₃ has rearranged, moving an atom of Ga by 2.8 Å, much as in the joined cell. Its bare levels are that slab's, and the work is measured against it."]}, "run_times": ["structure search with the learned potential PET-MAD and D3 (136 atoms): 326 s on 16 vCPUs (AMD EPYC).", "r²SCAN+rVV10 relaxation of a slab in our DFT code, 7 runs (96 to 136 atoms): 333 to 3,801 s each on 16 vCPUs (Intel Xeon).", "r²SCAN+rVV10 single point of a slab in our DFT code, 6 runs (96 to 136 atoms): 148 to 957 s each on 16 vCPUs (Intel Xeon).", "r²SCAN+rVV10 relaxation of a slab in our DFT code (40 atoms): 268 s on 16 vCPUs (AMD EPYC).", "r²SCAN+rVV10 single point of a slab in our DFT code (40 atoms): 192 s on 16 vCPUs (Intel Xeon)."]}